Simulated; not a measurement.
{"formula": "BaHgSn2Br8", "space_group": "P-1", "property": "relaxed structure and formation energy", "method": {"name": "r²SCAN+rVV10", "program": "dft"}, "notes": ["The values with spin–orbit coupling rest on a further run, with no atom moved. All the others leave it out.", "The hull is built from a list of measured and predicted phases of these elements, in the same method. Most of those were relaxed by a learned potential and then loosely by DFT, which in a few left the potential's cell as it was.", "A label such as Br1 counts that element's sites, in the structure's order.", "Our list of phases has no other structure of this formula, so none was compared.", "The gap of a halide in r²SCAN+rVV10 is typically 25 to 35% too narrow, by our tests."], "values": {"formation_energy_eV_per_atom": -1.112, "energy_above_hull_meV_per_atom": 79, "cohesive_energy_eV_per_atom": 2.93, "band_gap_eV": 2.0, "gap_is_direct": false, "least_direct_gap_eV": 2.09, "density_g_per_cm3": 4.68, "volume_Å3_per_atom": 35.89, "magnetic_order": "none", "formation_energy_with_spin_orbit_eV_per_atom": -1.104, "band_gap_with_spin_orbit_eV": 1.99, "least_direct_gap_with_spin_orbit_eV": 2.08, "dimensions_of_bonding": 3, "is_polar": false, "nearest_neighbours_Å": {"Hg–Br": 2.52, "Sn–Br": 2.75, "Ba–Br": 3.19}, "neighbours": {"Ba": "6 Br (2 at 3.19, 2 at 3.23 and 2 at 3.24 Å) [BaBr₆ octahedron, angles 75 to 105°]", "Hg": "6 Br (2 at 2.52, 2 at 3.03 and 2 at 3.19 Å, the nearest two 180° apart)", "Sn": "6 Br at 2.75 to 3.33 Å [SnBr₆ octahedron, uneven bonds, angles 77 to 109°]", "Br1": "1 Hg at 2.52 Å, 1 Ba at 3.24 Å and 1 Sn at 3.27 Å", "Br2": "2 Sn at 2.75 and 3.12 Å and 1 Hg at 3.03 Å", "Br3": "2 Sn at 2.85 and 3.33 Å and 1 Ba at 3.19 Å", "Br4": "1 Sn at 2.77 Å, 1 Hg at 3.19 Å and 1 Ba at 3.23 Å"}, "lowest_mixture_of_other_formulas": [{"formula": "SnBr2", "space_group": "Pnma", "share_of_atoms": 0.5, "formation_energy_eV_per_atom": -0.832, "structure_is_from": "the Materials Project"}, {"formula": "BaBr2", "space_group": "Pnma", "share_of_atoms": 0.25, "formation_energy_eV_per_atom": -2.556, "structure_is_from": "the Materials Project"}, {"formula": "HgBr2", "space_group": "Cmc2_1", "share_of_atoms": 0.25, "formation_energy_eV_per_atom": -0.542, "structure_is_from": "the Materials Project"}], "energy_above_that_mixture_meV_per_atom": 79}, "structure": {"cell": {"a": 6.872, "b": 6.814, "c": 9.207, "alpha": 90.45, "beta": 92.25, "gamma": 90.26}, "sites": [["Ba", "1a", 0, 0, 0], ["Hg", "1b", 0, 0, 0.5], ["Sn", "2i", 0.4856, 0.4898, 0.2629], ["Br", "2i", 0.2028, 0.147, 0.7078], ["Br", "2i", 0.2507, 0.6355, 0.5259], ["Br", "2i", 0.2475, 0.6108, 0.9542], ["Br", "2i", 0.302, 0.1266, 0.2625]], "relaxed_in": "r²SCAN+rVV10", "before_relaxation": {"source": "a calculated one from the Alexandria database", "space_group": "P-1", "cell": {"a": 7.038, "b": 7.354, "c": 9.194, "alpha": 92.9, "beta": 91.31, "gamma": 90.1}, "sites": [["Ba", "1a", 0, 0, 0], ["Hg", "1b", 0, 0, 0.5], ["Sn", "2i", 0.4949, 0.4759, 0.2633], ["Br", "2i", 0.1927, 0.1587, 0.7071], ["Br", "2i", 0.2573, 0.6477, 0.5236], ["Br", "2i", 0.2634, 0.6412, 0.973], ["Br", "2i", 0.2914, 0.149, 0.2579]]}}, "notes_on_the_results": {"notes": ["DFT reaches this structure both by itself and after a learned potential has taken the relaxation's first steps. No distortion of lower symmetry was looked for, except any that an order of spins or orbitals brings, so the crystal may be unstable against one.", "Through its 6 Br, Ba shares edges with 2 Hg, and corners with 8 Sn. Through its 6 Br, Hg shares edges with 2 Ba, and corners with 8 Sn. Through its 6 Br, Sn shares edges with 2 Sn, and corners with 4 Ba and 4 Hg.", "The formation energy is relative to bcc Ba, solid Hg, grey Sn and solid Br₂.", "No moments survive from a start with parallel spins.", "The band gap is indirect, from a point near k = (0.36, 0.37, −0.47) to a point near k = (0.3, 0.42, 0.11). The least direct gap lies at a point near k = (0.32, 0.31, −0.46). Here k is in the reciprocal axes of the conventional cell."], "on_the_method": {"known_error": "On compounds with a large volume per atom in our tests, it missed measured formation enthalpies by 0.06 eV per atom and volumes by 1.7% on average. Its competing phases and elements may have used any of our builds. Put on one zero, their energies agreed within 0.13 meV per atom in nine of ten, but about one magnetic run in fifty ended in another state."}}, "run_times": {"relaxation_and_ground_state": ["The learned potential PET-MAD, first guess at the structure, which DFT may not use (12 atoms): 10 s on 4 vCPUs (AMD EPYC).", "r²SCAN+rVV10 single point, 2 runs (12 atoms, 24 k-points, spin-polarised): 6 to 13 s each on 16 vCPUs (Intel Xeon).", "r²SCAN+rVV10 single point (12 atoms, 18 k-points): 20 s on 4 vCPUs (Intel Xeon).", "r²SCAN+rVV10 relaxation, 4 runs (12 atoms): from 6 s (18 k-points, 2 steps) to 29 s (24 k-points, 10 steps) on 16 vCPUs, summing to 57 s.", "r²SCAN+rVV10 single point with band energies, 3 runs (12 atoms, 24 k-points): from 9 s (bands at 30 k-points) to 15 s (bands at 114 k-points) on 16 vCPUs (Intel Xeon), summing to 37 s.", "r²SCAN+rVV10+SOC single point with band energies (12 atoms, 18 k-points, bands at 14 k-points): 17 s on 16 vCPUs (Intel Xeon).", "Together these used 37 vCPU-minutes."]}}